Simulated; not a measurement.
{"formula": "Ca3SiO5", "space_group": "R3m", "property": "piezoelectric response", "method": {"name": "r²SCAN, from the Berry phases and stresses of strained cells, the Born charges and the vibrations at Γ, at 0 K", "program": "dft", "known_error": "In our tests of r²SCAN on three crystals like wurtzite, d₃₃ was 2 to 20% from the measured one, and a soft crystal's coefficients, or those whose electrons' and atoms' parts largely cancel, can be much further off."}, "notes": ["The coefficients are the independent ones of one domain, in Voigt's notation, with x along a and y in the plane of a and b. e is for a held strain, and d for a free crystal.", "The remaining notes are on the crystal's structure and ground state.", "The gap in r²SCAN is typically 20 to 30% too narrow, by our tests."], "values": {"largest_longitudinal_e_C_per_m2": 0.7, "largest_longitudinal_d_pC_per_N": 5.6, "largest_shear_d_pC_per_N": 7.4, "size_of_hydrostatic_d_pC_per_N": 1.1, "largest_longitudinal_g_mV_m_per_N": 55.6, "largest_thickness_coupling_k2_percent": 2.8, "largest_shear_thickness_coupling_k2_percent": 3.7, "largest_clamped_film_e31f_C_per_m2": 0.55, "largest_harvesting_figure_GPa": 3.1, "e_C_per_m2": {"e15": 0.17, "e22": 0.14, "e31": 0.31, "e33": -0.7}, "d_pC_per_N": {"d15": 3.2, "d22": 1.2, "d31": 2.3, "d33": -5.6}, "elastic_constants_GPa": {"C11": 199, "C12": 86.9, "C13": 60.4, "C33": 172, "C44": 48.6, "C14": -3.4}}, "structure": {"cell": {"a": 7.119, "c": 25.142}, "sites": [["Ca", "9b", 0.1504, 0.8496, 0], ["Ca", "9b", 0.1663, 0.8337, 0.7769], ["Ca", "9b", 0.1829, 0.8171, 0.5547], ["Si", "3a", 0, 0, 0.2239], ["Si", "3a", 0, 0, 0.4379], ["Si", "3a", 0, 0, 0.6587], ["O", "3a", 0, 0, 0.059], ["O", "3a", 0, 0, 0.1595], ["O", "3a", 0, 0, 0.3721], ["O", "3a", 0, 0, 0.5928], ["O", "3a", 0, 0, 0.8294], ["O", "3a", 0, 0, 0.945], ["O", "9b", 0.1239, 0.8761, 0.6816], ["O", "9b", 0.125, 0.875, 0.4599], ["O", "9b", 0.208, 0.792, 0.9109]], "relaxed_in": "r²SCAN", "starting_structure": "a calculated one from the Materials Project"}, "ground_state": {"method": "r²SCAN", "program": "dft", "energy_above_hull_meV_per_atom": 52, "magnetic_order": "none"}, "notes_on_the_results": {"notes": ["The longitudinal e is largest in size along c, at −0.70 C/m². Of that, +0.33 comes from the electrons with the atoms held, and −1.03 from the atoms' shifts.", "A plate's most nearly longitudinal thickness vibration has a coupling k² of up to 2.8%, with the plate's normal along c. Along it, the static permittivity with the cell held is 10.8, and the stiffness against stretching is 172 GPa. A shear thickness vibration's k² is up to 3.7%, with the normal along (x, y, z) = (0.00, 0.57, 0.82).", "In a film that its substrate holds in the plane, the transverse coefficient e₃₁,f, which is the charge on its faces for a stretch in the plane, is up to 0.55 C/m² in size, with the film's normal along (x, y, z) = (0.03, 0.00, 1.00). The harvesting figure e₃₁,f²/ε is up to 3.1 GPa, with the normal along (x, y, z) = (0.00, −0.03, 1.00), where the film's relative permittivity is 11.1.", "In size, the largest longitudinal d is 5.6 pC/N, along c. The largest voltage coefficient g of a plate with electrodes on its faces, which is d over the free crystal's permittivity, both along its normal, is 55.6 mV m/N, along c. The largest shear coefficient of any cut is 7.4 pC/N in size, with the field along (x, y, z) = (0.00, 0.56, 0.83), and the shear in a plane that contains the field. The hydrostatic coefficient, which is the polarisation that an equal pressure on all sides gives, is 1.1 pC/N in size. For a field along the polar axis, in whichever sense gives the larger result, the least of the three principal strain coefficients is −2.3 pC/N.", "The remaining notes are on the crystal's structure and ground state.", "Another structure of this formula, one from the Materials Project in space group P-1, lies 36 meV per atom below the crystal."]}, "run_times": {"this_property": ["r²SCAN DFPT Γ-point phonons, permittivity and Born charges with their ground state (27 atoms, 25 k-points, 36-point k-mesh for the field's response in a reduced basis): 21 min on 16 vCPUs (Intel Xeon).", "r²SCAN single point with Berry-phase polarisation (27 atoms, 4×4×4 k-mesh): 45 s on 4 vCPUs (AMD EPYC).", "r²SCAN single point with Berry-phase polarisation, 4 runs (27 atoms, 4×4×4 k-mesh): 39 to 83 s each on 16 vCPUs, summing to 3.6 min.", "Together these used 6.5 vCPU-hours."]}}